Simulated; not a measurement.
{"formula": "BaAl2O4", "space_group": "P6_3", "property": "pair of antisites", "of": {"defect": "Al and Ba on each other's sites", "charge": 0}, "method": {"name": "r²SCAN supercell, relaxed in a fixed cell", "program": "dft", "known_error": "It wasn't checked against measurement; in seven tests a larger cell changed it by up to 0.34 eV, and may change it by more where the two atoms aren't neighbours or leave their sites."}, "notes": ["Only the neutral defect was calculated, though in a crystal with a gap a charged one may cost less.", "An element's sites are numbered in the order in which the structure lists them.", "The remaining notes are on the crystal's structure and ground state.", "The gap in r²SCAN is typically 20 to 30% too narrow, by our tests."], "values": {"energy_to_exchange_two_nearby_atoms_eV": null}, "structure": {"cell": {"a": 10.458, "c": 8.789}, "sites": [["Ba", "2a", 0, 0, 0], ["Ba", "6c", 0.0077, 0.5009, 0.0121], ["Al", "2b", "1/3", "2/3", 0.2018], ["Al", "2b", "1/3", "2/3", 0.8009], ["Al", "6c", 0.1539, 0.3281, 0.7048], ["Al", "6c", 0.1552, 0.3311, 0.3181], ["O", "2b", "1/3", "2/3", 1.0013], ["O", "6c", -0.0031, 0.8197, 0.7342], ["O", "6c", -0.0004, 0.3136, 0.8006], ["O", "6c", 0.1112, 0.3212, 0.5114], ["O", "6c", 0.1818, 0.6846, 0.7439], ["O", "6c", 0.1792, 0.5009, 0.2565]], "relaxed_in": "r²SCAN", "starting_structure": "a measured one from the Crystallography Open Database"}, "ground_state": {"method": "r²SCAN", "program": "dft", "energy_above_hull_meV_per_atom": 0, "magnetic_order": "none"}, "notes_on_the_results": {"notes": ["Its energy isn't settled. Of the 66 atoms over 5.0 Å away, it moves 7 by more than the 0.5 Å that is allowed. The largest such move is O's 0.91 Å, so the supercell may be too small for it, or the crystal unstable. In a supercell of 112 atoms that repeats every 10.5 Å, the calculation gave 5.12 eV for the exchange of Al1–Ba2 (3.39 Å). A lone swap's energy in this crystal may be very different, so nothing here counts as a value. A learned potential (PET-OMat) gave DFT its first guess."]}, "run_times": {"this_property": ["The learned potential PET-OMat, relaxations of a supercell with an antisite pair (112 atoms, 16 defect positions): 7.3 min on 16 vCPUs (AMD EPYC).", "r²SCAN relaxation in a fixed cell, 10 runs (112 atoms, 2×2×2 k-mesh): from 39 s (7 steps) to 1.9 min (11 steps) on 16 vCPUs (AMD EPYC), summing to 15 min.", "r²SCAN single point, 20 runs: from 25 s (56 atoms, 36 k-points) to 1.8 min (112 atoms, 2×2×2 k-mesh, spin-polarised) on 16 vCPUs (AMD EPYC), summing to 27 min.", "r²SCAN single point (56 atoms, 16 k-points): 26 s on 4 vCPUs (AMD EPYC).", "Together these used 13 vCPU-hours.", "Its runs, timed or not, include those on the perfect crystal."]}}